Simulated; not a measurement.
{"step": "Rh(C2H5)(PF3)2* → Rh(PF3)2* + C2H5*", "face": "Rh(111)", "about": "Part of a network of reactions for the thermal atomic layer deposition of Rh on itself. The slab was cut from the crystal at rev-vdW-DF2's lattice (a = 3.811 Å), and is 6.6 Å thick, with its lowest 50% of atoms held. In rev-vdW-DF2's tests of this slab with Cl, CO and an adatom, a finer k-mesh than the energies' moved an energy of adsorption by up to 0.01 eV (0.6%), a wider cell (where the site was the same) by 0.04 eV (2.1%), and more held layers by 0.06 eV (3.0%), where the percentages are of those energies' mean size. The clean slab has no moment in rev-vdW-DF2, but r²SCAN+rVV10 has a magnetic state that is 3 meV an atom lower, which isn't used.", "method": "Plane-wave PAW DFT in our DFT code. rev-vdW-DF2 made the structures and vibrations, from starts that learned potentials proposed, and r²SCAN+rVV10, optB88-vdW and RPBE are single points on those structures. optB88-vdW is close kin to rev-vdW-DF2, so their agreement shows little, and RPBE has no dispersion, so it binds large fragments too weakly. A star marks what is adsorbed. Each fragment is alone in its cell on a clean face, where a film that grows is crowded and rough. Energies are electronic, with no zero-point energy unless they say so. The slab is Rh100, with its lowest 50 atoms held, in a cell of 1.57 nm² by 25 Å, with a dipole correction. Its k-mesh is 2×2 shifted for structures and 3×3 for energies, which are extrapolated from a Gaussian smearing of 0.2 eV. Each energy had a search for lower electronic states. rev-vdW-DF2's also tested for a magnet, and the other methods have spin only where it found one. Wavenumbers are with the slab held still, so by the reduced mass the stretch of a bond to one of its atoms is too low, by up to about half where that atom is much the lighter. Reactants and products are each at their lowest found, and apart, from runs that aren't among those timed here. Atoms count as bonded within 1.22 times the sum of their covalent radii plus 0.1 Å, and hollows of different stacking aren't told apart.", "search": "The learned potential PET-MAD began 18 scans and 40 guesses with the bonds half made, and refined the lowest, which it also tried at 24 other places. Another learned potential climbed from 32 copies of the lowest tops. DFT tried 3 of the lowest paths, and a lower one may exist. Moves between sites and conformers are taken to be faster than the step. One calculator jumped between all these structures, which is the likely cause of any warning on its trajectory's energy.", "known_errors": ["Against 15 barriers of small molecules on Ru, Rh, Ir and NiAl, derived from measurements (three are those of functionals that match molecular beams, one of them RPBE), the mean absolute error was 0.41 eV (46% of the mean size) in rev-vdW-DF2, 0.50 (55%) in r²SCAN+rVV10, 0.35 (39%) in optB88-vdW and 0.16 (18%) in RPBE. On average rev-vdW-DF2 put the 7 from the gas 0.56 eV (77%) too low, the 5 splittings on the surface 0.29 eV (31%) too low and the 3 recombinations 0.28 eV (22%) too high. In rev-vdW-DF2, 29 differences between them of over 0.2 eV (0.87 on average) were 58% off, and 86% had the right sign. So rev-vdW-DF2 missed our pass mark (0.2 eV and 25%, with differences under 50% off and 85% right in sign). RPBE met it. Trends between faces are barely tested. No measured case had a halogen, a precursor or a large ligand, or was on Mo or a silicide.", "In all 26 whole reactions that were checked against tabulated enthalpies (of metal halides, carbonyls and RuO₄), all four methods put the way from the gaseous precursor to the film too far uphill, by a mean 1.6 to 1.9 eV a molecule (47% to 57% of the mean size). Their spread doesn't show this error, and how it's shared among the steps is unknown.", "A random 162 steps were searched again on PET-MAD alone, about three times as hard and from another seed. In rev-vdW-DF2 its top was over 0.1 eV lower (about 14% of a typical barrier) in 24, and that much higher in 11. Only 10 of the lower ones were converged saddles that lead to the products, and those were at most 0.5 eV lower.", "As a test of the program alone, VASP made r²SCAN+rVV10 single points on the same structures for 1099 steps of smaller fragments without spin. Its barriers differed from our DFT code's by a mean 0.004 eV (0.6% of their mean size), and by at most 0.03."], "outcome": "The top is a saddle that was converged on DFT's forces, with a negative curvature along its mode. DFT relaxations from its two sides gave the structures before and after it. Those could stop at 0.05 eV/Å, so either may be a shelf and no true minimum.", "top_above_the_reactants_eV": {"rev-vdW-DF2": 0.47, "r²SCAN+rVV10": 0.46, "optB88-vdW": 0.5, "RPBE": 0.67, "range": "0.21 eV, 40% of their mean size (0.04 eV without RPBE)"}, "reaction_energy_eV": {"rev-vdW-DF2": 0.08, "r²SCAN+rVV10": 0.19, "optB88-vdW": 0.06, "RPBE": -0.11, "range": "0.30 eV, 273% of their mean size (0.13 eV without RPBE)", "signs": "differ, but only by RPBE's"}, "rates": {"about": "By transition-state theory, at kT/h over the highest in free energy of the top and the two sides, with no tunnelling, diffusion or count of equivalent paths. Where two fragments meet, a constant is per site, and is to be multiplied by both coverages. The adsorbate's atoms vibrate harmonically on a rigid slab, with imaginary modes and those under 50 cm⁻¹ raised to that, which understates the entropy of what is loosely bound.", "°C": [200, 300, 400], "forward": {"rev-vdW-DF2_zero_point_change_to_the_top_eV": -0.09, "rev-vdW-DF2_prefactor_over_the_top_at_300_°C_per_s": "3.4e+12", "log10_rate_constant_per_s": {"rev-vdW-DF2": [8.5, 9.2, 9.8], "r²SCAN+rVV10": [8.5, 9.3, 9.8], "optB88-vdW": [8.1, 8.9, 9.5], "RPBE": [6.4, 7.5, 8.3], "range": [2.1, 1.8, 1.5], "range_without_RPBE": [0.4, 0.4, 0.3]}}, "backward": {"rev-vdW-DF2_zero_point_change_to_the_top_eV": -0.08, "rev-vdW-DF2_prefactor_over_the_top_at_300_°C_per_s": "1.1e+12", "log10_rate_constant_per_s": {"rev-vdW-DF2": [8.7, 9.4, 9.8], "r²SCAN+rVV10": [9.9, 10.4, 10.6], "optB88-vdW": [8.1, 8.9, 9.4], "RPBE": [4.6, 5.9, 6.9], "range": [5.3, 4.5, 3.7], "range_without_RPBE": [1.8, 1.5, 1.2]}}}, "in_rev-vdW-DF2": {"apart": {"Rh(C2H5)(PF3)2*": "Rh to 3 Rh; P to 1 Rh", "Rh(PF3)2*": "Rh to 3 Rh", "C2H5*": "C to 1 Rh"}, "along_the_path": {"before": {"eV_against_the_top_on_the_structures_mesh": -0.49, "parting_Rh1–C2_Å": 2.09, "bonded": "Rh to 3 Rh; P to 1 Rh"}, "top": {"eV_against_the_top_on_the_structures_mesh": 0.0, "parting_Rh1–C2_Å": 2.38, "bonded": "Rh to 4 Rh; C to 1 Rh; P to 1 Rh"}, "after": {"eV_against_the_top_on_the_structures_mesh": -0.15, "parting_Rh1–C2_Å": 2.92, "bonded": "Rh to 3 Rh; C to 1 Rh; P to 1 Rh"}}, "at_the_top": {"bonds_to_the_slab_Å": {"Rh1–Rh(s)": [2.47, 2.63, 2.83, 3.06], "C2–Rh(s)": [2.2], "P10–Rh(s)": [2.2]}, "own_bonds_Å": {"Rh1–C2": 2.38, "C2–C5": 1.52, "Rh1–P10": 2.51, "F9–P10": 1.63, "P10–F11": 1.59, "P10–F12": 1.61, "Rh1–P14": 2.18, "F13–P14": 1.58, "P14–F15": 1.58, "P14–F16": 1.58}, "bader_charge_e": -0.1, "bader_charges_e": {"Rh1": 0.08, "C2": -0.25, "C5": 0.02, "F9": -0.8, "P10": 2.29, "F11": -0.8, "F12": -0.79, "F13": -0.8, "P14": 2.43, "F15": -0.79, "F16": -0.8}, "work_function_eV": {"clean": 5.42, "with_it": 5.29}, "d_band_centre_of_the_bonded_atoms_when_clean_eV": -1.77, "largest_move_of_a_slab_atom_Å": 0.3, "wavenumbers_cm-1": "363i 30 41 43 55 63 75 88 91 104 121 136 164 174 190 195 209 212 236 236 253 308 319 343 352 378 482 491 662 743 780 794 798 817 824 892 985 1059 1134 1309 1348 1362 1410 2691 2751 2819 2918 2989", "structure_Å": "Rh1 0.00 0.00 2.08; C2 0.62 -2.28 2.38; H3 0.21 -3.31 2.24; H4 -0.08 -1.92 3.17; C5 2.05 -2.27 2.87; H6 2.42 -1.26 3.10; H7 2.16 -2.88 3.79; H8 2.77 -2.72 2.14; F9 1.36 3.84 2.61; P10 0.62 2.40 2.45; F11 -0.50 2.80 3.52; F12 1.71 1.71 3.41; F13 -2.88 1.21 3.10; P14 -1.77 0.11 3.34; F15 -1.62 0.31 4.91; F16 -2.73 -1.15 3.39; Rh(s) -1.24 -0.13 -0.06; Rh(s) 0.23 -2.42 0.21; Rh(s) 1.61 -0.12 0.00; Rh(s) 0.22 2.18 0.30"}}, "notes": ["Whatever has over nine atoms other than H is in a wider cell than the rest. Each energy is taken against its own cell's clean slab."], "run_times": ["a search for a fragment's poses with the learned potential PET-MAD (116 atoms): 1,093 s on 16 vCPUs (AMD EPYC).", "a search for a step's saddles with the learned potential PET-MAD (116 atoms): 2,590 s on 16 vCPUs (AMD EPYC).", "rev-vdW-DF2 search for a saddle and its ends in our DFT code, with the learned potential PET-MAD choosing the steps, 2 runs (116 atoms): 1,948 to 3,236 s each on 16 vCPUs (Intel Xeon).", "rev-vdW-DF2 relaxation of a slab in our DFT code (100 atoms): 59 s on 16 vCPUs (AMD EPYC).", "rev-vdW-DF2 single point on a slab in our DFT code, with a search for lower electronic states, 3 runs (100 to 116 atoms): 37 to 5,726 s each on 16 vCPUs (AMD EPYC, Intel Xeon).", "r²SCAN+rVV10 single point on a slab in our DFT code, with a search for lower electronic states, 2 runs (100 to 116 atoms): 352 to 834 s each on 16 vCPUs (AMD EPYC, Intel Xeon).", "optB88-vdW single point on a slab in our DFT code, with a search for lower electronic states, 2 runs (100 to 116 atoms): 75 to 181 s each on 16 vCPUs (AMD EPYC, Intel Xeon).", "RPBE single point on a slab in our DFT code, with a search for lower electronic states, 2 runs (100 to 116 atoms): 57 to 112 s each on 16 vCPUs (AMD EPYC).", "searches for saddles and their ends with a learned potential, and not DFT (116 atoms): 13 s on one shared H100.", "rev-vdW-DF2 force constants of an adsorbate by finite differences in our DFT code, 3 runs (116 atoms): 1,013 to 1,348 s each on 16 vCPUs (AMD EPYC)."]}